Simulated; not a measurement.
{"formula": "KNa2CoO4", "space_group": "I-42m", "property": "refractive index and optical absorption", "method": {"name": "r²SCAN+U by independent particles, moved to HSE06's gap, without excitons, local fields, phonons or spin–orbit coupling", "program": "dft", "known_error": "We have no test on magnets, and in our tests on 54 other crystals with direct gaps over 1.2 eV, it missed the refractive index measured below the gap by 3% on average."}, "notes": ["The onsets share the error of HSE06's gap. In our tests on 44 magnetic insulators of 3d metals, HSE06 missed the measured gap, mostly an edge of absorption, by 0.7 eV on average, and was usually too wide.", "The remaining notes are on the crystal's structure and ground state.", "In our tests on oxides, the gap in r²SCAN with a U missed measured ones by 0.5 eV on average, and was about as often too wide as too narrow.", "r²SCAN+U can choose the wrong magnetic order, or give one to a crystal that really has none."], "caution": "Some of these results are doubtful; see the notes after them.", "values": {"refractive_index_at_long_wavelengths": 1.97, "electronic_permittivity": 3.89, "refractive_index_at_589_nm": 2.23, "refractive_index_at_589_nm_by_polarisation": {"across c": 2.35, "along c": 1.96}, "birefringence_at_long_wavelengths": 0.233, "birefringence_at_589_nm": 0.385, "abbe_number": null, "onset_of_direct_absorption_at_1_per_μm_eV": 2.36, "onset_above_band_gap_eV": 0.03, "onset_of_direct_absorption_at_10_per_μm_eV": 2.44, "direct_absorption_at_589_nm_per_μm": 0, "efficiency_of_an_ideal_solar_cell_0.5_μm_thick_by_direct_absorption_percent": 14.0}, "structure": {"cell": {"a": 5.805, "c": 6.905}, "sites": [["K", "2a", 0, 0, 0], ["Na", "4d", 0, 0.5, 0.25], ["Co", "2b", 0, 0, 0.5], ["O", "8i", 0.186, 0.186, 0.3818]], "relaxed_in": "r²SCAN+U (U = 2.3 eV on Co)", "starting_structure": "a calculated one from the Alexandria database"}, "ground_state": {"method": "r²SCAN+U", "program": "dft", "energy_above_hull_meV_per_atom": 90, "magnetic_order": "antiferromagnetic"}, "notes_on_the_results": {"notes": ["Every transition is moved up by 1.20 eV, which makes the least direct gap 2.35 eV, as in HSE06. That is also its band gap, to within 0.02 eV.", "The transition across r²SCAN+U's least direct gap is weak: its Kane energy 2|p|²/m is 0.04 eV, as a mean over polarisations (0.06 across c and 0.00 along c). Several states lie at each end, and the Kane energy is summed over those at one end. The first transition at that point whose mean Kane energy is 1 eV or more lies 2.41 eV higher. But absorption is strong just above that gap, so the transition across the least direct gap doesn't describe the edge.", "Some polarisation reaches 1 per μm at 2.35 eV, and at 2.45 eV all of them do, a spread of 0.09 eV. By axis, it is first reached at 2.35 eV across c and 2.45 eV along c.", "Up to 9 eV, the mean ε₂, smoothed by 0.1 eV, has 8 peaks, of which the lowest in energy and the most prominent are 2.3 at 2.5 eV, 5.6 at 3.3 eV, 5.6 at 6.1 eV and 3.6 at 7.2 eV.", "The mean index doesn't rise from 656 nm to 486, where it is 2.14 and 1.74, so it has no Abbe number.", "Sunlight (AM1.5G) offers 8.4 mA/cm² above the band gap of 2.33 eV, of which a film 500 nm thick on a mirror, with no reflection at its front, absorbs 7.5. With only the radiative loss of a perfect absorber with that gap, a film's efficiency would be 14.0%. That is as uncertain as the absorption near the edge.", "The shift exceeds the gap that it corrects, so the strength of the absorption near the edge is uncertain. Where that absorption is strong, the index is uncertain too, even at long wavelengths. In a magnet one shift for all transitions is crude, and those within an ion's own shell, which colour many such crystals, are missing."]}, "run_times": {"this_property": ["HSE06 single point with band energies (32 atoms, 16 k-points, bands at 2 k-points, spin-polarised): 67 s on 16 vCPUs (Intel Xeon).", "r²SCAN+U single point with independent-particle optics (32 atoms, 5×5×5 k-mesh, 254 bands, k·p interpolation between the k-points, spin-polarised): 2.6 min on 16 vCPUs (Intel Xeon).", "r²SCAN+U single point with independent-particle optics (32 atoms, 5×5×5 k-mesh, 1 k-point for the optics, 62 empty bands, spin-polarised): 87 s on 16 vCPUs (Intel Xeon).", "Together these used 83 vCPU-minutes."]}}